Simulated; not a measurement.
{"formula": "Sr2Au3GaAl4", "space_group": "P-4m2", "property": "orbital make-up of the electronic states", "method": {"name": "r²SCAN, with Löwdin's projections of the states", "program": "our DFT code", "known_error": "In our tests on 61 crystals, our DFT code and VASP agreed within 0.05 eV on a centre and 1 point on a share nine times in ten, but another choice of orbitals often changes a share by 10 to 60% of itself, and typically moves a centre by 0.1 eV, or by 0.3 for an early metal's d and 0.7 for a metal's p."}, "notes": ["Our DFT code projects the states on free atoms' orbitals, made orthogonal by Löwdin's method, and our own script averages over energy, so counts and shares are approximate.", "A shell's centre is the mean energy of the middle 80% of its filled states, over all its element's atoms, and its marks are the means around their 10% and 90% points. Its count includes its share of the bonds, so a formally empty shell has one too.", "Energies are from the Fermi level, and states are counted down to −12 eV, or −17 for Ga 4s, Ga 4p and Al 3p. A shell may have gaps between its marks, so its centre is a mean and needn't be a level. Weight in a distant band can pull a mark far out, and the centre too.", "Densities of states are of both spins, and are converged to about 5%, except beside narrow peaks and in dips. Those at the Fermi level are averaged over about 0.1 eV, so beside a steep edge they take in its tail.", "The rest of the states lies in shells that aren't named, such as most elements' outer s, or in no orbital, as between the atoms. Most metals' empty p shells aren't projected on, so their neighbours' counts and shares take in part of that weight.", "The empty d shell of Sr is projected on for the shares, and not for the counts.", "The d shell of Sr is wide enough to take in part of the neighbours' states, so its weight at the Fermi level can be too high.", "These states are calculated without spin–orbit coupling, which would split Au 5d."], "values": {"filled_shells": {"Au 5d": {"electrons_per_atom": 9.6, "centre_eV": -5.38, "lower_mark_eV": -6.3, "upper_mark_eV": -4.2}, "Ga 4s": {"electrons_per_atom": 1.2, "centre_eV": -6.46, "lower_mark_eV": -9.1, "upper_mark_eV": -2.1}, "Ga 4p": {"electrons_per_atom": 2.5, "centre_eV": -3.09, "lower_mark_eV": -7.0, "upper_mark_eV": -0.6}, "Al 3p": {"electrons_per_atom": 2.5, "centre_eV": -2.96, "lower_mark_eV": -7.0, "upper_mark_eV": -0.4}}, "states_at_the_fermi_level_per_eV_per_atom": 0.42, "mean_states_per_eV_per_atom_in_ranges_from_the_fermi_level": {"−1.5 to 0 eV": 0.43, "−0.3 to 0 eV": 0.45, "0 to 0.3 eV": 0.38, "0 to 1.5 eV": 0.32}, "shares_at_the_fermi_level_percent": {"Al 3p": 45, "Sr 4d": 25, "Ga 4p": 7, "Au 5d": 6, "Ga 4s": 1, "the rest": 15}, "states_at_the_fermi_level_per_eV_per_atom_of_its_element": {"Sr 4d": 0.54, "Au 5d": 0.09, "Ga 4s": 0.062, "Ga 4p": 0.29, "Al 3p": 0.48}}, "structure": {"cell": {"a": 4.444, "c": 10.707}, "sites": [["Sr", "2g", 0, 0.5, 0.2477], ["Au", "1a", 0, 0, 0], ["Au", "2g", 0, 0.5, 0.6275], ["Ga", "1b", 0.5, 0.5, 0], ["Al", "1c", 0.5, 0.5, 0.5], ["Al", "1d", 0, 0, 0.5], ["Al", "2g", 0, 0.5, 0.8673]], "relaxed_in": "r²SCAN", "starting_structure": "a calculated one from the Alexandria database"}, "ground_state": {"method": "r²SCAN", "program": "our DFT code", "energy_above_hull_meV_per_atom": 7, "magnetic_order": "none"}, "notes_on_the_results": {"notes": ["Within 1.5 eV of the Fermi level the density of states, per eV and atom and averaged over about 0.1 eV, is highest (0.51) at −0.45 eV. Within 1.5 eV of the Fermi level it is lowest (0.26) at the upper end of that range."]}, "run_times": {"this_property": ["Our DFT code, r²SCAN single point with density of states, 2 runs (10 atoms, 256 k-points, 1,350-point k-mesh for the density of states): 22 to 27 s each on 16 vCPUs (AMD EPYC).", "Of these, the runs added for the analysis of the shells (methods run: r²SCAN) used 5.9 vCPU-minutes.", "Of these, the runs added for the analysis of the Fermi level (methods run: r²SCAN) used 7.2 vCPU-minutes.", "A calculation may also rest on runs that weren't added for it."]}}